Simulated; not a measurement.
{"title": "Selective deposition: H₂ [hydrogen] on what Ru(EtCp)₂ [bis(ethylcyclopentadienyl)ruthenium] leaves on amorphous HfO₂ with 6.7 OH per nm²", "notation": "A star marks what is bound to the surface. EtCp is ethylcyclopentadienyl. Where an atom is called the face's, it may be the fragment's.", "series": [{"series": "Selective deposition: H₂ [hydrogen] on what Ru(EtCp)₂ [bis(ethylcyclopentadienyl)ruthenium] leaves on each surface", "what_changes": "the surface"}, {"series": "Selective deposition: H₂ [hydrogen] on what each precursor leaves on amorphous HfO₂ with 6.7 OH per nm²", "what_changes": "the precursor"}, {"series": "Selective deposition: each co-reactant on what Ru(EtCp)₂ [bis(ethylcyclopentadienyl)ruthenium] leaves on amorphous HfO₂ with 6.7 OH per nm²", "what_changes": "the co-reactant"}], "method": {"slab": "The slab was cut from a glass that the learned potential PET-MAD-S 1.6 quenched from the melt, and that r²SCAN+rVV10 relaxed to zero stress. Its lower part is held, and carries three split water molecules. That potential placed the water, and annealed the slab, and r²SCAN+rVV10 then chose among several forms. It carries the product of the fastest first reaction that was found, O–H* + Ru(EtCp)₂ → O–Ru(EtCp)* + EtCpH. For this record DFT relaxed all but the 49 held atoms of the slab's 121 (Hf₂₈RuC₇H₂₂O₆₃), in a periodic cell of 11.05 by 10.82 Å at 92° (1.19 nm²) that is 30 Å high.", "dft": "Plane-wave PAW DFT, with a cutoff of 540 eV (around which the plane waves fade out), the Γ point alone, Gaussian smearing of 0.01 eV and a dipole correction. Each gas is one molecule in a box, at the same cutoff. Structures were converged on r²SCAN+rVV10's own forces, to 0.03 eV/Å unless a doubt says otherwise, by our optimiser, in which a learned potential only chooses the next point. Each energy is then a single point with a search for lower electronic states, magnetic ones included. The values in HSE06-D3(BJ), optB88-vdW, rev-vdW-DF2 and ωB97M-V are such single points on r²SCAN+rVV10's structures, and not those methods' own minima or saddles.", "search_for_poses": "The bound state is the lowest unreacted one that the searches for reactions met, so only places near the reacting sites were tried.", "search_for_reactions": "The sorts of reaction were chosen by rule, from the molecule's groups and the face's sites. Each was searched with the potential PET-MAD (PET-MAD-S 1.6, learned from r²SCAN without spin), with D3(BJ) added, from many docked starts at a few sites of each kind, by climbing from half-made bonds and by driving them. A second search with a learned potential proposed further paths. DFT followed the likeliest paths of the likeliest sorts, going by their tops and by how firmly their products are held. A product is its own path's, where one was joined, and a lower one may lie at another site. A saddle has a negative curvature in DFT, and was followed down on both sides. No barrier was searched for between the gas, the bound state and a path's own start. A lower path, or another reaction altogether, may exist.", "warnings": "The optimiser's points go through the program's interface for dynamics, which can warn of a trajectory's energy whenever the search jumps to an unrelated structure. A real change of electronic state at a given structure shows against its single point, and is then listed as a doubt.", "states": "All of these are r²SCAN+rVV10's, unless a key names another method. An atom's number is its place in the cell, and a bonded neighbour is any atom within about 1.3 times the sum of the covalent radii, which at a saddle can be a mere contact. Energies count from the surface before the step, with any arriving gas far away. An imaginary wavenumber is from DFT's curvature along a direction that the optimiser's model gave, so its size is a lower limit. Atoms' moments are Hirshfeld's. A slab's gap and edges are those of the whole thin slab at its k-points, surface states and underside included, so they aren't the material's own. Where a molecule has no bound empty level, its LUMO is a state of its box. The dipole is the whole cell's, and is positive where its positive end is on top. Lists of vibrations hold the other atoms still, and so can give a smaller imaginary one. Positions are those of the molecule and the atoms that hold it, with the vacuum along +z."}, "known_errors": ["This method's transition states missed our check against measurements: r²SCAN+rVV10 put 18 of 19, mostly of small molecules on silicon and metals, lower against the gas than experiments do, and was off by 0.38 eV on average (76% of their mean size, or 3.7 decades in a rate at 250 °C), and rev-vdW-DF2 by 0.30 eV (59%). A second check judged r²SCAN+rVV10's mean errors by pass marks that we fixed beforehand. Its measurements are mostly of small molecules, and its desorptions mostly of weakly bound ones, near 200 K. The 55 free-energy barriers to desorption from metals were 22% off, mostly too high, which passes, but is no better than guessing one value for all (rev-vdW-DF2 was 30% off, mostly too low, and misses). Without Au and Ag r²SCAN+rVV10's error is 32%, which would miss. The 31 on bare oxides and graphite were 18% off, which passes (rev-vdW-DF2 was 29% off, and misses). The 20 prefactors of desorption were 1.5 decades off, mostly too high, which only just passes, but is no better than guessing one value for all. The 16 free-energy barriers to a first reaction on metals were 26% off, mostly too low, which misses (rev-vdW-DF2 was 26% off, mostly too low, and misses). The 14 free-energy barriers to a layer's decomposition on metals were 51% off, mostly too high, which misses, and is no better than guessing one value for all (rev-vdW-DF2 was 50% off, and misses). The worst was four times too high, in a perfect layer that left its fragments no free site, and 3 more layers gave no value. The 10 chances that a precursor reacts at a collision were 4.2 decades off, too high in 8, which misses, and is no better than guessing one value for all (rev-vdW-DF2 was 4.0 decades off, too high in 8, and misses). About half of those references are our estimates from the dose that saturates a face, whereas the calculation is for its best site. The 12 chances that H₂ or CH₄ reacts at a collision with a metal were 1.6 decades off, too high in 12, which passes (rev-vdW-DF2 was 1.0 decades off, too high in 10, and passes). The 43 full layers' densities were 27% off, which misses. On metals the outcome was right for 42 of 43 molecules that react on heating, and 18 of 27 that leave whole, which misses. Another 5 of its slowest cases hadn't ended. No rate was checked for a precursor of Mo, Ru or Hf, on a native oxide, or for any precursor on a layer.", "In r²SCAN+rVV10, 39 bound states moved by 0.02 eV on average (1% of the binding), and by 0.2 eV at most. The tops of 34 fastest reactions moved by 0.11 eV (11% of the barrier): four were lower by 0.1 to 0.5 eV, and three were higher, the worst by 0.8 and 1.2 eV. Once a slower reaction's top fell by 0.5 eV, which made it the fastest. Both searches share their potentials and their rules for sites, so they can miss the same path.", "Outside the rates, energies are electronic ones, extrapolated to no smearing, with no zero-point, thermal or entropy terms and no spin–orbit coupling. They hold for this slab and coverage, and the slab's size wasn't varied for this case.", "The face is one ideal slab, without steps, defects or impurities other than any that its description names, and it carries one such molecule in each cell.", "These are calculated steps on ideal slabs, and no forecast of whether or where a film grows, even where the methods agree. A rule that we built on such steps called 22 of 50 published cases of selective deposition rightly (44%), where always saying “no selectivity” gets 25."], "doubts": ["This is one patch of 1.2 nm² of one glass, whose sites differ from each other and from other patches'.", "Some of these results are doubtful; see the notes after them."], "binding": {"reference": "The binding counts from another form of the surface, 0.07 eV below the prepared one in r²SCAN+rVV10, which was met in this search, so that the surface's own rearrangement isn't taken for binding. “The surface alone” below is that form, whose levels and dipole can differ from the prepared one's.", "value": {"quantity": "adsorption energy, which is negative where it binds. With its sign turned it's the barrier to desorption, if none lies in the way of adsorption", "eV": {"r²SCAN+rVV10": -0.27, "HSE06-D3(BJ)": -0.24, "optB88-vdW": -0.16, "rev-vdW-DF2": -0.17, "ωB97M-V": -0.26}, "agreement": "The slab's 5 methods with dispersion agree on the sign, and span 0.11 eV, or 41% of r²SCAN+rVV10's value."}, "held_by": "2 bonds between its H and the face's Ru", "shortest_distances_Å": {"its H to the face's Ru": 1.7}, "its_most_stretched_bond": "H–H, by 20%", "states": {"the surface alone": {"bonded_neighbours_Å": {"Ru105": "O72 2.06, O102 2.10, C110 2.09, C112 2.09, C107 2.10, C106 2.12, C111 2.13"}, "bader_charges_e": {"Ru105": 0.86}, "gap_eV": {"r²SCAN+rVV10": 2.49, "HSE06-D3(BJ)": 3.82}, "band_edges_from_the_vacuum_eV": {"r²SCAN+rVV10": {"highest_filled": -4.34, "lowest_empty": -1.85}, "HSE06-D3(BJ)": {"highest_filled": -5.11, "lowest_empty": -1.28}}, "dipole_e_Å": 0.6}, "the free molecule": {"bonded_neighbours_Å": {"H122": "H123 0.74", "H123": "H122 0.74"}, "bader_charges_e": {"H122": 0.0, "H123": 0.0}, "homo_lumo_gap_eV": {"r²SCAN+rVV10": 10.91, "HSE06-D3(BJ)": 11.49}}, "the bound molecule": {"bonded_neighbours_Å": {"Ru105": "H123 1.70, H122 1.74, C111 2.12, C112 2.14, C110 2.16, C106 2.18, C107 2.20, O72 2.13, O102 2.16", "H122": "H123 0.89, Ru105 1.74", "H123": "H122 0.89, Ru105 1.70"}, "bader_charges_e": {"Ru105": 0.88, "H122": -0.07, "H123": 0.0, "sum over the atoms from the gas": -0.07}, "gap_eV": {"r²SCAN+rVV10": 3.02, "HSE06-D3(BJ)": 4.25}, "dipole_e_Å": 0.79}}, "vibrations": {"method": "r²SCAN+rVV10, harmonic, with imaginary wavenumbers written as negative", "moving_atoms": "H2", "zero_point_energy_less_the_reactants_eV": 0.15, "wavenumbers_per_cm": [2567, 1800, 987, 621, 516, 397]}, "positions_Å": "Ru105 6.09 3.55 19.25; H122 4.63 3.08 20.08; H123 5.11 2.34 19.94"}, "reactions": [{"sort": "scission of its H–H bond across the fragment's bond to the face", "equation": "Ru(EtCp)* + H₂ → RuH(EtCp)* + H*, with that H on an atom that held the fragment (path 1 of 2)", "reacting_bonds": {"where_the_path's_search_began": "with its hydrogen going to an O atom bonded to two Hf and one Ru", "bonds_to_form": ["H123–O72", "Ru105–H122"], "bonds_to_break": ["H122–H123"], "bonds_free_to_break_or_stay": ["Ru105–O72"]}, "outcome": "One saddle was found on the path.", "doubts": ["Some of these results are doubtful; see the notes after them."], "reference": "Its energies count from the prepared surface, unlike the binding's. A barrier from the bound molecule, and the rates, take each state from its own form of the surface, and the plain difference of the two states' energies is 0.07 eV larger.", "values": [{"quantity": "barrier, from the bound molecule to the highest saddle", "eV": {"r²SCAN+rVV10": 1.46, "HSE06-D3(BJ)": 1.36, "optB88-vdW": 1.37, "rev-vdW-DF2": 1.35, "ωB97M-V": 1.6}, "agreement": "The slab's 5 methods with dispersion span 0.25 eV, or 17% of r²SCAN+rVV10's value."}, {"quantity": "energy of the highest saddle, from the reactants apart", "eV": {"r²SCAN+rVV10": 1.19, "HSE06-D3(BJ)": 1.12, "optB88-vdW": 1.21, "rev-vdW-DF2": 1.18, "ωB97M-V": 1.34}, "agreement": "The slab's 5 methods with dispersion agree on the sign, and span 0.22 eV, or 18% of r²SCAN+rVV10's value."}, {"quantity": "reaction energy with all the products on the surface, from the reactants apart", "eV": {"r²SCAN+rVV10": 0.27, "HSE06-D3(BJ)": 0.15, "optB88-vdW": 0.33, "rev-vdW-DF2": 0.3, "ωB97M-V": 0.27}, "agreement": "The slab's 5 methods with dispersion agree on the sign, and span 0.18 eV, or 67% of r²SCAN+rVV10's value."}], "states": [{"state": "the path's start", "is": "a minimum", "energy_eV": 0.43, "lengths_Å": {"H123–O72": 2.49, "Ru105–H122": 1.77, "H122–H123": 0.87, "Ru105–O72": 2.16}, "bonded_neighbours_Å": {"O72": "Hf55 2.06, Hf74 2.06, Ru105 2.16", "Ru105": "H123 1.72, H122 1.77, C106 2.14, C112 2.15, C110 2.15, C111 2.17, C107 2.19, O72 2.16, O66 2.36", "H122": "H123 0.87, Ru105 1.77", "H123": "H122 0.87, Ru105 1.72"}, "bader_charges_e": {"O72": -1.29, "Ru105": 0.79, "H122": 0.01, "H123": -0.02, "sum over the atoms from the gas": -0.01}, "gap_eV": {"r²SCAN+rVV10": 2.67, "HSE06-D3(BJ)": 3.93}, "dipole_e_Å": 0.6, "other_bonds_since_the_reactants": "Ru105–H123 formed, and O70–Ru105 parted"}, {"state": "the saddle", "is": "a saddle", "energy_eV": 1.19, "lengths_Å": {"H123–O72": 1.31, "Ru105–H122": 1.73, "H122–H123": 1.02, "Ru105–O72": 2.41}, "angles_deg": {"H122–H123–O72": 152, "Ru105–O72–H123": 49, "H123–H122–Ru105": 79, "O72–Ru105–H122": 64}, "imaginary_wavenumber_per_cm": 1055, "bonded_neighbours_Å": {"O72": "Hf55 2.08, Hf74 2.13", "Ru105": "H122 1.73, H123 1.84, C106 2.12, C112 2.13, C107 2.14, C110 2.16, C111 2.20, O66 2.31", "H122": "Ru105 1.73", "H123": "Ru105 1.84"}, "bader_charges_e": {"O72": -1.27, "Ru105": 0.7, "H122": -0.27, "H123": 0.32, "sum over the atoms from the gas": 0.06}, "gap_eV": {"r²SCAN+rVV10": 2.22, "HSE06-D3(BJ)": 3.41}, "dipole_e_Å": 0.47, "other_bonds_since_the_reactants": "O70–Ru105 parted"}, {"state": "the path's end", "is": "a minimum", "energy_eV": 0.27, "lengths_Å": {"H123–O72": 0.96, "Ru105–H122": 1.65, "H122–H123": 2.46, "Ru105–O72": 2.27}, "bonded_neighbours_Å": {"O72": "H123 0.96, Hf55 2.20, Hf74 2.26, Ru105 2.27", "Ru105": "H122 1.65, C106 2.14, C107 2.14, C110 2.15, C112 2.16, C111 2.25, O72 2.27, O66 2.27", "H122": "Ru105 1.65, Hf74 2.21", "H123": "O72 0.96"}, "bader_charges_e": {"O72": -1.27, "Ru105": 0.62, "H122": -0.33, "H123": 0.59, "sum over the atoms from the gas": 0.26}, "gap_eV": {"r²SCAN+rVV10": 2.44, "HSE06-D3(BJ)": 3.57}, "dipole_e_Å": 0.5, "other_bonds_since_the_reactants": "O51–Hf55 and Hf74–H122 formed, and Hf24–O51 and O70–Ru105 parted"}], "vibrations_at_its_top": {"method": "r²SCAN+rVV10, harmonic, with imaginary wavenumbers written as negative", "moving_atoms": "H2O", "zero_point_energy_less_the_reactants_eV": 0.09, "wavenumbers_per_cm": [1824, 1621, 1094, 945, 644, 512, 397, 248, -1049]}, "positions_Å": {"the saddle": "Hf55 4.21 4.72 16.84; O72 4.99 2.92 17.54; Hf74 4.88 1.34 16.12; Ru105 7.36 2.46 17.61; H122 6.32 1.28 18.35; H123 5.68 2.07 18.25", "the path's end": "Hf55 4.18 4.72 16.77; O72 5.11 2.94 17.66; Hf74 4.92 1.21 16.23; Ru105 7.26 2.23 17.53; H122 6.34 0.92 17.90; H123 4.98 2.85 18.61"}, "notes_on_the_results": {"doubts": ["The path's start lies 0.43 eV above the reactants apart. No path up to it was converged, so a higher saddle may lie there."]}}, {"sort": "scission of its H–H bond across the fragment's bond to the face", "equation": "Ru(EtCp)* + H₂ → RuH(EtCp)* + H*, with that H on an atom that held the fragment (path 2 of 2)", "reacting_bonds": {"where_the_path's_search_began": "with its hydrogen going to an O atom bonded to two Hf and one Ru", "bonds_to_form": ["H123–O72", "Ru105–H122"], "bonds_to_break": ["H122–H123"], "bonds_free_to_break_or_stay": ["Ru105–O72"]}, "outcome": "One saddle was found on the path.", "reference": "Its energies count from another form of the surface, 0.07 eV below the prepared one in r²SCAN+rVV10.", "values": [{"quantity": "barrier, from the bound molecule to the highest saddle", "eV": {"r²SCAN+rVV10": 0.76, "HSE06-D3(BJ)": 0.7, "optB88-vdW": 0.77, "rev-vdW-DF2": 0.75, "ωB97M-V": 0.82}, "agreement": "The slab's 5 methods with dispersion span 0.12 eV, or 16% of r²SCAN+rVV10's value."}, {"quantity": "energy of the highest saddle, from the reactants apart", "eV": {"r²SCAN+rVV10": 0.48, "HSE06-D3(BJ)": 0.46, "optB88-vdW": 0.62, "rev-vdW-DF2": 0.58, "ωB97M-V": 0.56}, "agreement": "The slab's 5 methods with dispersion agree on the sign, and span 0.16 eV, or 33% of r²SCAN+rVV10's value."}, {"quantity": "reaction energy with all the products on the surface, from the reactants apart", "eV": {"r²SCAN+rVV10": 0.44, "HSE06-D3(BJ)": 0.4, "optB88-vdW": 0.59, "rev-vdW-DF2": 0.56, "ωB97M-V": 0.44}, "agreement": "The slab's 5 methods with dispersion agree on the sign, and span 0.19 eV, or 43% of r²SCAN+rVV10's value."}], "notes": ["The search met a form of the surface 0.07 eV below the one that it began from, and energies count from the lower. A state that doesn't share that form may be too high by about as much."], "states": [{"state": "the saddle", "is": "a saddle", "energy_eV": 0.49, "lengths_Å": {"H123–O72": 1.2, "Ru105–H122": 1.73, "H122–H123": 1.11, "Ru105–O72": 2.38}, "angles_deg": {"H122–H123–O72": 164, "Ru105–O72–H123": 51, "H123–H122–Ru105": 80, "O72–Ru105–H122": 65}, "imaginary_wavenumber_per_cm": 786, "bonded_neighbours_Å": {"O72": "H123 1.20, Hf74 2.08, Hf55 2.16, Ru105 2.38", "Ru105": "H122 1.73, H123 1.88, C112 2.10, C106 2.11, C107 2.12, C111 2.14, C110 2.18, O102 2.19, O72 2.38", "H122": "Ru105 1.73", "H123": "O72 1.20, Ru105 1.88"}, "bader_charges_e": {"O72": -1.29, "Ru105": 0.75, "H122": -0.33, "H123": 0.42, "sum over the atoms from the gas": 0.09}, "gap_eV": {"r²SCAN+rVV10": 2.67, "HSE06-D3(BJ)": 3.82}, "dipole_e_Å": 0.38}, {"state": "the path's end", "is": "a minimum", "energy_eV": 0.44, "lengths_Å": {"H123–O72": 1.03, "Ru105–H122": 1.69, "H122–H123": 1.44, "Ru105–O72": 2.45}, "bonded_neighbours_Å": {"O72": "H123 1.03, Hf74 2.11, Hf55 2.20", "Ru105": "H122 1.69, C112 2.10, C106 2.11, C107 2.12, C111 2.13, C110 2.21, O102 2.20", "H122": "Ru105 1.69", "H123": "O72 1.03"}, "bader_charges_e": {"O72": -1.32, "Ru105": 0.69, "H122": -0.37, "H123": 0.55, "sum over the atoms from the gas": 0.18}, "gap_eV": {"r²SCAN+rVV10": 2.35, "HSE06-D3(BJ)": 3.37}, "dipole_e_Å": 0.17}]}, {"sort": "transfer of its hydrogen to the fragment's EtCp", "equation": "Ru(EtCp)* + H₂ → RuH* + EtCpH", "outcome": "DFT's search first gave no path. All the structures that it had calculated, on any proposed path, were then linked to their near neighbours. The top that is given is the highest structure on the lowest such chain from the whole molecule to a product of this sort, perhaps at another site. That product lies at about +0.2 eV in r²SCAN+rVV10, but the products that are given are the first search's. Any doubts or notes on a saddle or a path are the first search's. The product has a lower form, which DFT reached by first holding it as a triplet, and the way to it wasn't calculated.", "doubts": ["Its top is the highest structure on the lowest way through all that DFT's search calculated, and may be no true saddle.", "Some of these results are doubtful; see the notes after them."], "reference": "Its energies count from the prepared surface, unlike the binding's. A barrier from the bound molecule, and the rates, take each state from its own form of the surface, and the plain difference of the two states' energies is 0.07 eV larger.", "values": [{"quantity": "barrier, from the bound molecule to the approximate top", "eV": {"r²SCAN+rVV10": 1.46, "HSE06-D3(BJ)": 1.44, "optB88-vdW": 1.33, "rev-vdW-DF2": 1.38, "ωB97M-V": 1.65}, "agreement": "The slab's 5 methods with dispersion span 0.32 eV, or 22% of r²SCAN+rVV10's value."}, {"quantity": "energy of the approximate top, from the reactants apart", "eV": {"r²SCAN+rVV10": 1.18, "HSE06-D3(BJ)": 1.2, "optB88-vdW": 1.17, "rev-vdW-DF2": 1.21, "ωB97M-V": 1.39}, "agreement": "The slab's 5 methods with dispersion agree on the sign, and span 0.22 eV, or 19% of r²SCAN+rVV10's value."}, {"quantity": "reaction energy with the by-product in the gas, from the reactants apart", "eV": {"r²SCAN+rVV10": 2.54, "HSE06-D3(BJ)": 2.62, "optB88-vdW": 2.52, "rev-vdW-DF2": 2.39, "ωB97M-V": 2.69}, "agreement": "The slab's 5 methods with dispersion agree on the sign, and span 0.30 eV, or 12% of r²SCAN+rVV10's value."}, {"quantity": "the same, with the product in its settled form", "eV": {"r²SCAN+rVV10": 2.43, "HSE06-D3(BJ)": 2.51, "optB88-vdW": 2.67, "rev-vdW-DF2": 2.61, "ωB97M-V": 2.58}, "agreement": "The slab's 5 methods with dispersion agree on the sign, and span 0.24 eV, or 10% of r²SCAN+rVV10's value."}], "states": [{"state": "the approximate top", "lengths_Å": {"H123–C106": 1.12, "Ru105–H122": 1.53, "H122–H123": 2.47, "Ru105–C106": 2.49, "Ru105–C107": 2.08, "Ru105–C110": 2.15, "Ru105–C111": 2.62, "Ru105–C112": 2.72}, "bonded_neighbours_Å": {"Ru105": "H122 1.53, C107 2.08, C110 2.15, C106 2.49, O72 2.09, O66 2.13", "C106": "H113 1.10, H123 1.12, C112 1.51, C107 1.52, Ru105 2.49", "C107": "C110 1.43, C108 1.50, C106 1.52, Ru105 2.08", "C110": "H119 1.08, C107 1.43, C111 1.46, Ru105 2.15", "C111": "H120 1.08, C112 1.36, C110 1.46", "C112": "H121 1.08, C111 1.36, C106 1.51", "H122": "Ru105 1.53", "H123": "C106 1.12"}, "bader_charges_e": {"Ru105": 0.79, "C106": -0.04, "C107": -0.09, "C110": -0.14, "C111": -0.06, "C112": -0.1, "H122": -0.08, "H123": 0.01}, "gap_eV": {"r²SCAN+rVV10": 1.94, "HSE06-D3(BJ)": 3.23}, "dipole_e_Å": 0.61}, {"state": "the surface after the step", "is": "a minimum", "lengths_Å": {"Ru105–H122": 1.56}, "bonded_neighbours_Å": {"Ru105": "H122 1.56, O70 2.08, O72 2.11, O66 2.14, O61 2.15", "H122": "Ru105 1.56"}, "bader_charges_e": {"Ru105": 0.74, "H122": -0.15}, "gap_eV": {"r²SCAN+rVV10": 2.33, "HSE06-D3(BJ)": 3.53}, "band_edges_from_the_vacuum_eV": {"r²SCAN+rVV10": {"highest_filled": -4.48, "lowest_empty": -2.15}, "HSE06-D3(BJ)": {"highest_filled": -5.24, "lowest_empty": -1.71}}, "dipole_e_Å": 0.06, "other_bonds_since_the_reactants": "O44–H101 and O61–Ru105 formed, and O70–H101 parted"}, {"state": "the settled product", "bonded_neighbours_Å": {"Ru105": "H122 1.65, O72 2.08, O61 2.09, O70 2.20", "H122": "Ru105 1.65"}, "bader_charges_e": {"Ru105": 0.86, "H122": -0.34}, "moments_muB": {"cell": 2.0, "Ru105": 1.69}, "gap_eV": {"r²SCAN+rVV10": 1.47, "HSE06-D3(BJ)": 2.99}, "dipole_e_Å": 0.18}], "notes_on_the_results": {"doubts": ["Its rate has the by-product leave before the product takes its settled form. If the two go together, the reaction may last more readily than its rate says, by up to 1.0 decades in r²SCAN+rVV10 at 250 °C.", "By the surface after the step, O70–H101 parted too. The energies include that."]}}], "rates": {"about": "Rates are by transition-state theory, from each named method's energies on r²SCAN+rVV10's structures, with a value for each temperature. The spread is the range of the methods' logarithms. rev-vdW-DF2 and optB88-vdW are close kin, so their agreement shows little. Gases are ideal, with their translation, rigid rotation, symmetry number and spin. Calculated vibrations are r²SCAN+rVV10's harmonic ones, of the whole molecule and of the surface's light atoms that it engages. A small imaginary one counts as real, and any under 50 cm⁻¹ is raised to that. Estimated vibrations come from a rule of ours, which turns a gas's rigid motions into soft vibrations and is fitted to calculated ones, so their prefactors are only typical ones. On 919 calculated states, most of them outside that fit, it misses the free energy's thermal part by 12% on average (about 13-fold in a rate at 280 °C), and by far more with bulky ligands, so it's shifted to match a like calculated state where there is one. Where H₂ meets a precursor's fragment, the estimate for a top or an added product is instead the median of the like calculated ones, which misses those by 7% on average. Every site is taken to cover 0.2 nm², to match the calculated one, to ignore its neighbours and to trap each molecule that strikes it while it's empty. Desorption follows from that by detailed balance. “At once” marks a constant over kT/h, about 10¹³ s⁻¹, where this theory fails and no spread is given. A reaction's rate is how fast an unreacted site is converted for good, if that were its only reaction. A product can fall back until its by-product leaves, or until a further step uses it up, which is assumed to take a second. Only the time that a site spends unreacted is counted, so a rate can exceed that step's. The rate includes the wait for a molecule, so it can't exceed the collisions, and methods that all reach that limit may still differ on the barrier. Tunnelling, other conformers and a weakly bound molecule's free gliding are left out, so the spread isn't the whole error. These are single steps on an ideal face, and not rates of growth.", "celsius": [150, 250, 350, 450], "gas_pressure_Pa": 10, "log10_collisions_with_a_site_per_second": [5.3, 5.2, 5.2, 5.1], "the_whole_molecule": {"vibrations": "calculated", "entropy_of_adsorption_J_per_mol_K_at_250_C_and_1_bar": -125, "desorption": {"log10_rate_constant_per_second": {"r²SCAN+rVV10": ["at once", "at once", "at once", "at once"], "rev-vdW-DF2": ["at once", "at once", "at once", "at once"], "optB88-vdW": ["at once", "at once", "at once", "at once"], "HSE06-D3(BJ)": ["at once", "at once", "at once", "at once"], "ωB97M-V": ["at once", "at once", "at once", "at once"]}}, "log10_share_of_sites_taken_if_it_did_not_react": {"r²SCAN+rVV10": [-8.1, -8.6, -8.9, -9.1], "rev-vdW-DF2": [-9.3, -9.5, -9.7, -9.8], "optB88-vdW": [-9.5, -9.7, -9.8, -9.9], "HSE06-D3(BJ)": [-8.5, -8.9, -9.2, -9.4], "ωB97M-V": [-8.2, -8.7, -9.0, -9.2], "spread": [1.4, 1.1, 0.9, 0.8]}}, "reactions": [{"equation": "Ru(EtCp)* + H₂ → RuH(EtCp)* + H*, with that H on an atom that held the fragment (path 1 of 2)", "note": "By r²SCAN+rVV10 at 150 °C its product mostly falls back, so its rate rests on the assumed further step, and would be higher if that is quicker.", "vibrations": "calculated", "over_its_transition_state_from_the_bound_molecule": {"log10_prefactor_per_second_at_250_C": 13.1, "arrhenius_activation_energy_eV_at_250_C": {"r²SCAN+rVV10": 1.42, "rev-vdW-DF2": 1.3, "optB88-vdW": 1.33, "HSE06-D3(BJ)": 1.32, "ωB97M-V": 1.56}, "log10_rate_constant_per_second": {"r²SCAN+rVV10": [-3.8, -0.6, 1.6, 3.2], "rev-vdW-DF2": [-2.4, 0.6, 2.6, 4.0], "optB88-vdW": [-2.7, 0.3, 2.4, 3.9], "HSE06-D3(BJ)": [-2.5, 0.5, 2.5, 4.0], "ωB97M-V": [-5.4, -1.9, 0.5, 2.3], "spread": [3.0, 2.5, 2.1, 1.7]}}, "log10_reverse_rate_constant_per_second": {"r²SCAN+rVV10": [3.7, 5.5, 6.8, 7.6], "rev-vdW-DF2": [4.3, 6.0, 7.1, 8.0], "optB88-vdW": [4.2, 5.9, 7.0, 7.9], "HSE06-D3(BJ)": [3.1, 5.0, 6.3, 7.2], "ωB97M-V": [2.0, 4.1, 5.6, 6.6], "spread": [2.3, 1.9, 1.5, 1.4]}, "log10_rate_of_first_reaching_its_product_per_site_per_second": {"r²SCAN+rVV10": [-11.9, -9.1, -7.2, -5.9], "rev-vdW-DF2": [-11.7, -9.0, -7.1, -5.8], "optB88-vdW": [-12.2, -9.3, -7.4, -6.0], "HSE06-D3(BJ)": [-11.1, -8.5, -6.7, -5.4], "ωB97M-V": [-13.7, -10.5, -8.4, -6.9], "spread": [2.6, 2.0, 1.7, 1.5]}, "log10_rate_per_site_per_second_if_it_were_the_only_reaction": {"r²SCAN+rVV10": [-15.6, -14.7, -14.0, -13.5], "rev-vdW-DF2": [-16.0, -15.0, -14.3, -13.7], "optB88-vdW": [-16.3, -15.2, -14.5, -13.9], "HSE06-D3(BJ)": [-14.2, -13.5, -13.0, -12.6], "ωB97M-V": [-15.6, -14.7, -14.0, -13.5], "spread": [2.1, 1.7, 1.5, 1.3]}}, {"equation": "Ru(EtCp)* + H₂ → RuH(EtCp)* + H*, with that H on an atom that held the fragment (path 2 of 2)", "note": "By r²SCAN+rVV10 at 150 °C its product mostly falls back, so its rate rests on the assumed further step, and would be higher if that is quicker.", "vibrations": "calculated and estimated", "over_its_transition_state_from_the_bound_molecule": {"log10_prefactor_per_second_at_250_C": 13.0, "log10_rate_constant_per_second": {"r²SCAN+rVV10": [4.6, 6.2, 7.3, 8.1], "rev-vdW-DF2": [4.7, 6.3, 7.4, 8.1], "optB88-vdW": [4.4, 6.0, 7.1, 8.0], "HSE06-D3(BJ)": [5.2, 6.7, 7.7, 8.5], "ωB97M-V": [3.8, 5.6, 6.8, 7.6], "spread": [1.4, 1.1, 0.9, 0.9]}}, "log10_rate_per_site_per_second_if_it_were_the_only_reaction": {"r²SCAN+rVV10": [-17.6, -16.2, -15.3, -14.7], "rev-vdW-DF2": [-18.9, -17.3, -16.3, -15.5], "optB88-vdW": [-19.3, -17.6, -16.5, -15.7], "HSE06-D3(BJ)": [-17.0, -15.8, -15.0, -14.4], "ωB97M-V": [-17.5, -16.2, -15.3, -14.6], "spread": [2.3, 1.8, 1.5, 1.3]}}, {"equation": "Ru(EtCp)* + H₂ → RuH* + EtCpH", "note": "An approximate top stands in for its transition state, so its rate is rough.", "vibrations": "calculated", "over_its_transition_state_from_the_bound_molecule": {"log10_prefactor_per_second_at_250_C": 12.8, "arrhenius_activation_energy_eV_at_250_C": {"r²SCAN+rVV10": 1.51, "rev-vdW-DF2": 1.43, "optB88-vdW": 1.38, "HSE06-D3(BJ)": 1.49, "ωB97M-V": 1.7}, "log10_rate_constant_per_second": {"r²SCAN+rVV10": [-5.2, -1.8, 0.6, 2.3], "rev-vdW-DF2": [-4.3, -1.0, 1.2, 2.8], "optB88-vdW": [-3.7, -0.5, 1.6, 3.1], "HSE06-D3(BJ)": [-5.0, -1.6, 0.7, 2.4], "ωB97M-V": [-7.5, -3.6, -1.0, 0.9], "spread": [3.8, 3.1, 2.6, 2.2]}}, "log10_chance_that_a_colliding_molecule_reacts_before_it_leaves": {"r²SCAN+rVV10": [-27.4, -21.4, -17.4, -14.5], "rev-vdW-DF2": [-25.6, -20.0, -16.2, -13.5], "optB88-vdW": [-27.1, -21.2, -17.2, -14.3], "HSE06-D3(BJ)": [-28.3, -22.2, -18.0, -15.0], "ωB97M-V": [-29.2, -22.9, -18.6, -15.5], "spread": [3.6, 2.9, 2.4, 2.0]}, "log10_rate_per_site_per_second_if_it_were_the_only_reaction": {"r²SCAN+rVV10": [-22.2, -16.2, -12.2, -9.4], "rev-vdW-DF2": [-20.4, -14.8, -11.0, -8.3], "optB88-vdW": [-21.9, -16.0, -12.0, -9.2], "HSE06-D3(BJ)": [-23.1, -17.0, -12.8, -9.9], "ωB97M-V": [-23.9, -17.6, -13.4, -10.4], "spread": [3.5, 2.8, 2.4, 2.1]}}]}, "notes_on_the_results": {"doubts": ["The fragment is taken as given. By r²SCAN+rVV10 at 250 °C and 10 Pa it forms at 10^-8.9 s⁻¹ for each site.", "The bound molecule has a bond far longer than in the gas (H–H, by 20%), so it's only loosely called whole."]}, "run_times": ["r²SCAN+rVV10 relaxation, with the learned potential PET-MAD choosing the steps, 13 runs (106 to 123 atoms): 67 to 609 s each on 16 vCPUs (AMD EPYC, Intel Xeon).", "r²SCAN+rVV10 single point, with a search for lower electronic states, 20 runs (106 to 123 atoms): 184 to 843 s each on 16 vCPUs (AMD EPYC, Intel Xeon).", "r²SCAN+rVV10 relaxation of a molecule in the DFT code, with the learned potential PET-MAD choosing the steps, 2 runs (2 to 17 atoms): 13 to 51 s each on 8 vCPUs (AMD EPYC, Intel Xeon).", "r²SCAN+rVV10 single point of a molecule in the DFT code, with a search for lower electronic states, 2 runs (2 to 17 atoms): 18 to 94 s each on 8 vCPUs (AMD EPYC, Intel Xeon).", "search for the step's paths with the learned potential PET-MAD and D3(BJ), 2 runs (123 atoms): 4,397 to 5,627 s each on 16 vCPUs (Intel Xeon).", "first guesses at the step's saddles with the learned potential PET-MAD and D3(BJ), 2 runs (123 atoms): 313 to 316 s each on 16 vCPUs (AMD EPYC).", "searches for saddles and their ends with a learned potential, and not DFT, 5 runs (123 atoms): 7 to 1,052 s each on one shared H100.", "turning groups about their bonds, with no energies: 2 s on 4 vCPUs (Intel Xeon).", "checks of the proposed structures with the learned potential PET-MAD and D3(BJ) (123 atoms): 364 s on 8 vCPUs (Intel Xeon).", "r²SCAN+rVV10 search for saddles and their ends in the DFT code, with the learned potential PET-MAD choosing the steps, 3 runs (123 atoms): 369 to 6,752 s each on 32 vCPUs (Intel Xeon).", "anneals by molecular dynamics, and relaxations with a learned potential, and not DFT, 3 runs (106 to 123 atoms): 31 to 53 s each on one shared H100.", "rev-vdW-DF2 single point of a molecule in the DFT code, with a search for lower electronic states, 2 runs (2 to 17 atoms): 10 to 19 s each on 8 vCPUs (AMD EPYC).", "optB88-vdW single point of a molecule in the DFT code, with a search for lower electronic states, 2 runs (2 to 17 atoms): 10 to 19 s each on 8 vCPUs (AMD EPYC).", "HSE06-D3(BJ) single point of a molecule in the DFT code, with a search for lower electronic states, 2 runs (2 to 17 atoms): 9 to 27 s each on 8 vCPUs (AMD EPYC).", "ωB97M-V single point of a molecule in the DFT code, with a search for lower electronic states, 2 runs (2 to 17 atoms): 25 to 72 s each on 8 vCPUs (AMD EPYC).", "rev-vdW-DF2 single point, with a search for lower electronic states, 6 runs (106 to 123 atoms): 58 to 336 s each on 16 vCPUs (AMD EPYC, Intel Xeon).", "optB88-vdW single point, with a search for lower electronic states, 6 runs (106 to 123 atoms): 79 to 157 s each on 16 vCPUs (AMD EPYC, Intel Xeon).", "HSE06-D3(BJ) single point, with a search for lower electronic states, 6 runs (106 to 123 atoms): 459 to 848 s each on 16 vCPUs (AMD EPYC, Intel Xeon).", "a run of the DFT code that needed more memory (121 atoms): 1,282 s on 16 vCPUs (AMD EPYC).", "ωB97M-V single point, with a search for lower electronic states (121 atoms): 3,130 s on 32 vCPUs (Intel Xeon).", "rev-vdW-DF2 single points on 3 structures in the DFT code, with a search for lower electronic states, 2 runs (123 atoms): 166 to 177 s each on 16 vCPUs (AMD EPYC).", "optB88-vdW single points on 3 structures in the DFT code, with a search for lower electronic states, 2 runs (123 atoms): 218 to 1,379 s each on 16 vCPUs (AMD EPYC, Intel Xeon).", "HSE06-D3(BJ) single points on 3 structures in the DFT code, with a search for lower electronic states, 2 runs (123 atoms): 1,576 to 1,795 s each on 16 vCPUs (AMD EPYC).", "ωB97M-V single points on 3 structures in the DFT code, with a search for lower electronic states, 2 runs (123 atoms): 5,932 to 8,020 s each on 16 vCPUs (AMD EPYC, Intel Xeon).", "search for the lowest product with the learned potential PET-MAD and D3(BJ) (123 atoms): 405 s on 16 vCPUs (Intel Xeon).", "r²SCAN+rVV10 search near a path's top in the DFT code, with the learned potential PET-MAD choosing the steps (123 atoms): 318 s on 16 vCPUs (Intel Xeon).", "ωB97M-V single point, with a search for lower electronic states, 5 runs (106 to 123 atoms): 2,153 to 5,732 s each on 16 vCPUs (AMD EPYC, Intel Xeon).", "r²SCAN+rVV10 force constants by finite differences in the DFT code, 14 runs (106 to 123 atoms): 113 to 1,246 s each on 16 vCPUs (AMD EPYC, Intel Xeon).", "r²SCAN+rVV10 force constants by finite differences in the DFT code, 2 runs (2 to 17 atoms): 25 to 442 s each on 8 vCPUs (AMD EPYC)."]}